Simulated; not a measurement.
{"formula": "SrCo2Al9", "space_group": "I4_1/amd", "property": "relaxed structure and formation energy", "method": {"name": "r²SCAN", "program": "dft", "known_error": "On alloys and other crystals with few anions or none in our tests, it missed measured formation enthalpies by 0.05 eV per atom and volumes by 1.5% on average. Its competing phases and elements may have used any of our builds. Put on one zero, their energies agreed within 0.13 meV per atom in nine of ten, but about one magnetic run in fifty ended in another state."}, "notes": ["A learned potential took the relaxation's first steps, and DFT finished it. No distortion of lower symmetry was looked for, except any that an order of spins or orbitals brings, so the crystal may be unstable against one.", "The hull is built from a list of measured and predicted phases of these elements, in the same method. Most of those were relaxed by a learned potential and then loosely by DFT, which in a few left the potential's cell as it was.", "In our tests the cohesive energies of 22 transition metals missed by 0.4 eV per atom on average, and a compound carries its elements' errors in proportion.", "The states at the Fermi level are averaged over about 0.1 eV.", "A label such as Al1 counts that element's sites, in the structure's order.", "r²SCAN puts the magnetic metals Cr, Fe and Co too low in energy beside many of their compounds, so one that has been made can seem unstable, most of all where that element is among its competing phases. In our tests, the formation energies of CoSb, Co₂P, Zr₂Co, HfCo₂, FeGe, FeSi and Cr₃Si lay about 0.1 to 0.2 eV per atom above measured ones, but those of Pt's alloys with Cr or Fe (CrPt₃, FePt, FePt₃ and Fe₃Pt) lay about as far below."], "values": {"formation_energy_eV_per_atom": -0.31, "energy_above_hull_meV_per_atom": 89, "cohesive_energy_eV_per_atom": 3.94, "band_gap_eV": 0.0, "states_at_fermi_level_per_eV_per_atom": 0.45, "unenhanced_sommerfeld_coefficient_mJ_per_K2_per_mol_of_atoms": 1.05, "density_g_per_cm3": 3.86, "volume_Å3_per_atom": 16.05, "magnetic_order": "none", "dimensions_of_bonding": 3, "is_polar": false, "nearest_neighbours_Å": {"Co–Al": 2.52, "Al–Al": 2.61, "Sr–Al": 3.31}, "neighbours": {"Sr": "18 Al (8 at 3.31, 2 at 3.43 and 8 at 3.49 Å) and 4 Co at 3.69 Å", "Co": "10 Al (4 at 2.52, 4 at 2.53 and 2 at 2.79 Å) and 2 Sr at 3.69 Å", "Al1": "8 Al at 2.77 Å, 4 Co at 2.79 Å and 2 Sr at 3.43 Å", "Al2": "2 Co at 2.52 and 2.53 Å, 8 Al at 2.61 to 2.88 Å and 2 Sr at 3.31 and 3.49 Å"}, "lowest_mixture_of_other_formulas": [{"formula": "Co2Al5", "space_group": "P6_3/mmc", "share_of_atoms": 0.583, "formation_energy_eV_per_atom": -0.408, "structure_is_from": "the Materials Project"}, {"formula": "SrAl4", "space_group": "I4/mmm", "share_of_atoms": 0.417, "formation_energy_eV_per_atom": -0.26, "structure_is_from": "the Materials Project"}], "energy_above_that_mixture_meV_per_atom": 36}, "measured": ["Measured on SrCo2Al9 (P6/mmm): Sommerfeld coefficient 0.416 mJ/(K² mol of atoms) (at low temperatures, from the heat capacity, on single crystals).", "Measured on SrCo2Al9 (P6/mmm): band gap 0 eV (a metal, no gap).", "Measured on Al9Co2Sr (P6/mmm): density 3.49 g/cm³ (single crystal, measured density)."], "structure": {"origin_choice": 2, "cell": {"a": 10.606, "c": 6.851}, "sites": [["Sr", "4a", 0, 0.75, 0.125], ["Co", "8d", 0, 0, 0.5], ["Al", "4b", 0, 0.25, 0.375], ["Al", "32i", 0.1233, 0.0518, 0.1946]], "relaxed_in": "r²SCAN", "before_relaxation": {"source": "a calculated one from the Alexandria database", "space_group": "I4_1/amd", "origin_choice": 2, "cell": {"a": 10.683, "c": 6.883}, "sites": [["Sr", "4a", 0, 0.75, 0.125], ["Co", "8d", 0, 0, 0.5], ["Al", "4b", 0, 0.25, 0.375], ["Al", "32i", 0.1227, 0.0522, 0.1931]]}}, "notes_on_the_results": {"notes": ["The formation energy is relative to fcc Sr (ferromagnetic in r²SCAN, unlike the real metal; the moments lower that metal by about 8 meV per Sr atom), ferromagnetic fcc Co (lower in r²SCAN than its usual form) and fcc Al.", "The crystal lies 89 meV per atom above another structure of this formula, one from the Materials Project in space group P6/mmm. That structure has a formation energy of −0.399 eV per atom and 17.4 Å³ per atom, and is listed with 12 atoms in its primitive cell. On its own mesh of k-points, that structure's gap is zero in r²SCAN. The Materials Project or the COD lists a sample in that space group.", "No lower state came from starting with parallel or opposed spins. The first, coarse run had moments, which died in the relaxation."]}, "run_times": {"relaxation_and_ground_state": ["The learned potential PET-OMat, first guess at the structure, which DFT may not use (24 atoms): 10 s on 4 vCPUs (AMD EPYC).", "r²SCAN single point, 2 runs (24 atoms): 11 s (96 k-points, light settings) and 40 s (32 k-points, spin-polarised) on 4 vCPUs (Intel Xeon).", "r²SCAN single point, 10 runs: from 7 s (24 atoms, 256 k-points) to 1.8 min (48 atoms, 108 k-points, spin-polarised, light settings) on 16 vCPUs, summing to 4.2 min.", "r²SCAN relaxation, 3 runs (24 atoms, 4 steps): from 20 s (256 k-points) to 31 s (96 k-points, spin-polarised) on 16 vCPUs (Intel Xeon), summing to 72 s.", "r²SCAN single point with band energies (24 atoms, 160 k-points, bands at 81 k-points): 15 s on 16 vCPUs (Intel Xeon).", "Together these used 95 vCPU-minutes."]}}